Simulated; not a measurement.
{"formula": "Sr2LaIr", "space_group": "P3m1", "property": "Mössbauer parameters", "of": {"nucleus": "193Ir"}, "method": {"name": "r²SCAN", "program": "our DFT code", "known_error": "In our tests its isomer shifts missed 7 measured ones by 0.12 mm/s on average, of a range of 2.5, but none was in an alloy."}, "notes": ["The parameters are for atoms at rest. They are calculated with harder PAW data than usual. Velocities are for the γ ray of 73 keV. The splitting has the sign of eQVzz, for the ground level's tabulated quadrupole moment Q of +751 mb (Stone, IAEA, INDC(NDS)-0833, 2021).", "The isomer shift is against Ir metal, from the density at the nucleus by a straight line that is fitted to the measured shifts of 7 sites. So few sites make the known error itself unsure, and five of them are complex ions, which we calculated in salts of our own choice. We have compared this nucleus's splitting with measurement in only one oxide, where they agreed.", "Spin–orbit coupling is left out, which can move the gradients at and beside Ir. In our tests it moved some heavy elements' by next to nothing, and Bi's in Bi₂Se₃ by over half.", "In our repeats, our DFT code's and VASP's largest splittings of this nucleus differed by over a quarter in 8 of 34 crystals."], "caution": "The crystal's structure or ground state is in some doubt; see the notes after the results.", "structure": {"cell": {"a": 4.295, "c": 10.273}, "sites": [["Sr", "1a", 0, 0, 0], ["Sr", "1b", "1/3", "2/3", 0.3588], ["La", "1c", "2/3", "1/3", 0.6592], ["Ir", "1a", 0, 0, 0.535]], "relaxed_in": "r²SCAN", "starting_structure": "a calculated one from the Alexandria database"}, "values": {"sites": {"Ir": {"isomer_shift_mm_per_s": 3.31}}}, "ground_state": {"method": "r²SCAN", "program": "our DFT code", "energy_above_hull_meV_per_atom": 51, "magnetic_order": "none"}, "notes_on_the_results": {"notes": ["By Löwdin's projections, Ir's d orbitals hold 8.26 electrons, and dxy + dx²−y² − (dxz + dyz)/2 − dz² is −0.01, with z along the axis of Vzz. These counts move charge from anions to cations, so they compare only between sites with like neighbours, and to about 0.03 electron. A positive imbalance makes Vzz more positive, but uneven p orbitals, which aren't counted, often outweigh it.", "The remaining notes are on the crystal's structure and ground state.", "No moments are counted, by the atomic spheres and the net moment, but the run that gives the ground state's energy is spin-polarised, which the real crystal may not be. Its spin density's absolute value adds up to 0.23 μB per atom. Other results here may be for a state without spin."]}, "run_times": {"this_property": ["Our DFT code, r²SCAN single point with electric field gradients, 2 runs (4 atoms, 800 eV cutoff): 95 s (2,888 k-points) and 2.3 min (6,561 k-points) on 16 vCPUs (Intel Xeon).", "Our DFT code, r²SCAN single point (4 atoms, 1,701 k-points, spin-polarised): 4.1 min on 16 vCPUs (Intel Xeon).", "Together these used 2.1 vCPU-hours."]}}